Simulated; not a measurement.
{"title": "HF turning OH into H₂O, on Pt(111), with a quarter layer of O in fcc hollows (2×2) (after 1 HF)", "sort": "an anion's removal by an acid", "process": "chemical etching, by neutral molecules or atoms in a vacuum, with no ions, light or solvent", "equation": "*Pt + *OH + HF(g) → *Pt–F + H₂O(g)", "notation": "A star marks an atom that is bound to the rest of the solid, a dot a dangling bond, and (g) one molecule or atom in the gas. A cation is written with every halogen that touches it, shared ones included, and without its other anions, so that isn't its valence.", "surface": "Pt(111), with a quarter layer of O in fcc hollows (2×2). The surface had already been through *Pt + *O + HF(g) → *Pt–F + *O–H. Each earlier step gave the lowest such product that a search found, whatever its barrier.", "molecules": ["HF, hydrogen fluoride"], "series": [{"series": "A molecule parts over two of the surface's atoms (the etchant: HF; the proton's relay: none; the earlier steps: 1 × HF on one anion; the atoms to which its halves are drawn: a cation and OH)", "what_changes": "the surface and its site", "here": "Pt(111), with a quarter layer of O in fcc hollows (2×2); Pt and OH"}, {"series": "A molecule parts over two of the surface's atoms (the etchant: HX; the proton's relay: none; the surface: Pt(111), with a quarter layer of O in fcc hollows (2×2); the earlier steps: 1 × HX on one O; the atoms to which its halves are drawn: Pt and OH)", "what_changes": "the halogen X", "here": "F"}], "method": {"slab": "The slab was cut from the bulk crystal, with 4 atomic layers. The lowest 2 are held at the bulk's places. For this record DFT relaxed all but the 32 held atoms of the slab's 70 (Pt₆₄HO₄F), in a periodic cell of 11.10 by 11.10 Å at 120° (1.07 nm²) that is 25 Å high.", "dft": "Plane-wave PAW DFT, with a cutoff of 570 eV (around which the plane waves fade out), a 3×3 mesh of k-points centred on Γ, Gaussian smearing of 0.2 eV and a dipole correction. Each gas is one molecule in a box, at the same cutoff. Structures were converged on r²SCAN+rVV10's own forces, to 0.03 eV/Å unless a doubt says otherwise, by our optimiser, in which a learned potential only chooses the next point. Each energy is then a single point with a search for lower electronic states, magnetic ones included. The values in rev-vdW-DF2 and RPBE are such single points on r²SCAN+rVV10's structures, and not those methods' own minima or saddles. RPBE has no dispersion term, so can put a state that dispersion binds, as it does a large adsorbed molecule, far too high.", "search": "Paths were searched with the potential PET-MAD (PET-MAD-S 1.6, learned from r²SCAN without spin), with D3(BJ) added. From 8 choices of reacting atoms it relaxed 104 poses with the bonds half made, tried to climb from 10 of them to saddles, and drove the bonds from 10 other starts, and found 9 paths, repeats included. The choices were of these sorts: over two bonded atoms; over two atoms that aren't bonded. 6 of the lowest paths were then tried in DFT. The record gives one that runs downhill from the gas if there is one, and otherwise the lowest, preferring those without side reactions. Each saddle has a negative curvature in DFT, and was followed down on both sides. A lower path, or another reaction altogether, may exist. Any barrier between the gas and the path's start wasn't searched for in DFT. Beside those counts, a second search from 28 new starts, with another learned potential, offered DFT two further paths. The lowest product was also sought by a second search, from new starts.", "zero_point_terms": "They are harmonic, from the vibrations of 7 atoms at and around the reacting bonds, with all the others held.", "warnings": "The optimiser's points go through the program's interface for dynamics, which can warn of a trajectory's energy whenever the search jumps to an unrelated structure. A real change of electronic state at a given structure shows against its single point, and is then listed as a doubt."}, "known_errors": ["This sort of step hasn't been checked against measurements. Where 17 saddles from the same search were set against experiments, mostly for small molecules on silicon and metals, r²SCAN+rVV10's energy from the gas was off by 0.38 eV on average (70% of their mean size), and too low in 16. In a related check of 14 measured bonds of H, O, Cl and I atoms to metals, r²SCAN+rVV10 overbound by a mean 12% (28% in the four with a halogen), where RPBE erred by 5%.", "In a random 44 steps with a whole barrier, a harder search from another seed moved that by a mean 0.04 eV (3%), and lowered no highest saddle by over 0.05 eV, but in two it found only a barrier 0.3 or 0.5 eV (5 or 48%) higher. Of eight with a partial or stray path, it lowered one by 1.05 eV (75% of those barriers' mean). Of 11 with no barrier, it gave a saddle in one. ", "Energies are electronic ones, extrapolated to no smearing, with no zero-point, thermal or entropy terms and no spin–orbit coupling. They hold for this slab and coverage, and the slab's size wasn't varied for this case.", "A surface that earlier steps prepared may not be in its lowest form. "], "doubts": ["Some of these results are doubtful; see the notes after them."], "reacting_bonds": {"mechanism_searched": "The molecule's F goes to Pt. Its H goes to OH, which leaves as H₂O.", "site_and_mechanism": "over two atoms that aren't bonded", "bonds_to_form": ["Pt52–F71", "O65–H72"], "bonds_to_break": ["F71–H72"], "bonds_free_to_break_or_stay": ["O65–Pt49", "O65–Pt53"]}, "outcome": "One saddle was found on the path. The step's largest rise is from the path's end to the products apart.", "values": [{"quantity": "barrier", "definition": "The energy of the saddle less that of the path's start.", "eV": {"r²SCAN+rVV10": 0.09, "rev-vdW-DF2": 0.08, "RPBE": 0.06}, "agreement": "The slab's 2 methods with dispersion span 0.01 eV.", "zero_point_term_to_add_eV": {"r²SCAN+rVV10": -0.02}}, {"quantity": "saddle's energy from the gas", "definition": "The energy of the saddle less that of the reactants apart. It's negative where the saddle lies below the gas's level.", "eV": {"r²SCAN+rVV10": -0.42, "rev-vdW-DF2": -0.32, "RPBE": 0.02}, "agreement": "The slab's 2 methods with dispersion agree on the sign, and span 0.10 eV, or 24% of r²SCAN+rVV10's value.", "zero_point_term_to_add_eV": {"r²SCAN+rVV10": 0.04}}, {"quantity": "reverse barrier", "definition": "The energy of the saddle less that of the path's end.", "eV": {"r²SCAN+rVV10": 0.55, "rev-vdW-DF2": 0.49, "RPBE": 0.52}, "agreement": "The slab's 2 methods with dispersion span 0.06 eV, or 11% of r²SCAN+rVV10's value.", "zero_point_term_to_add_eV": {"r²SCAN+rVV10": -0.07}}, {"quantity": "largest rise", "definition": "Each method's own largest rise from one state to a later one, between the reactants and the products, among the states that it calculated. In r²SCAN+rVV10 it's from the path's end to the products apart.", "eV": {"r²SCAN+rVV10": 1.47, "rev-vdW-DF2": 1.3, "RPBE": 0.69}, "agreement": "The slab's 2 methods with dispersion span 0.17 eV, or 12% of r²SCAN+rVV10's value.", "zero_point_term_to_add_eV": {"r²SCAN+rVV10": -0.12}}, {"quantity": "adsorption energy", "definition": "The energy of the path's start less that of the reactants apart. It's negative where the gas binds, before it reacts. Only places near the reacting sites were searched.", "eV": {"rev-vdW-DF2": -0.4, "RPBE": -0.04}, "zero_point_term_to_add_eV": {"r²SCAN+rVV10": 0.06}}, {"quantity": "reaction energy", "definition": "The energy of the products apart less that of the reactants apart. It's negative where the step releases energy. The surface after was relaxed from this path's end, and may not be in its lowest form.", "eV": {"r²SCAN+rVV10": 0.5, "rev-vdW-DF2": 0.49, "RPBE": 0.19}, "agreement": "The slab's 2 methods with dispersion agree on the sign, and span 0.01 eV, or 2% of r²SCAN+rVV10's value. RPBE, without dispersion, has the same sign as r²SCAN+rVV10.", "zero_point_term_to_add_eV": {"r²SCAN+rVV10": -0.01}}, {"quantity": "reaction energy to the lowest product found", "definition": "The same equation's energy, to the lowest product of a separate search over sites and conformers, which a learned potential proposed and DFT relaxed. No path to that product was calculated. This case's series take this value. Its route or site: over two atoms that aren't bonded. In it F71 is bonded to Pt56.", "eV": {"r²SCAN+rVV10": 0.4, "rev-vdW-DF2": 0.39, "RPBE": 0.12}, "agreement": "The slab's 2 methods with dispersion agree on the sign, and span 0.01 eV, or 3% of r²SCAN+rVV10's value. RPBE, without dispersion, has the same sign as r²SCAN+rVV10."}, {"quantity": "reaction energy before anything leaves", "definition": "The energy of the path's end less that of the reactants apart.", "eV": {"r²SCAN+rVV10": -0.97, "rev-vdW-DF2": -0.81, "RPBE": -0.49}, "agreement": "The slab's 2 methods with dispersion agree on the sign, and span 0.16 eV, or 16% of r²SCAN+rVV10's value. RPBE, without dispersion, has the same sign as r²SCAN+rVV10.", "zero_point_term_to_add_eV": {"r²SCAN+rVV10": 0.11}}, {"quantity": "desorption energy of what leaves", "definition": "The energy of the products apart less that of the path's end. It includes the surface's relaxation afterwards, and no barrier to it was searched for.", "eV": {"r²SCAN+rVV10": 1.47, "rev-vdW-DF2": 1.3, "RPBE": 0.69}, "agreement": "The slab's 2 methods with dispersion agree on the sign, and span 0.17 eV, or 12% of r²SCAN+rVV10's value. RPBE, without dispersion, has the same sign as r²SCAN+rVV10.", "zero_point_term_to_add_eV": {"r²SCAN+rVV10": -0.12}}], "rate_constants": {"about": "log₁₀ of rates in s⁻¹ over one saddle at one site, by harmonic transition-state theory. Each takes its method's energies, and r²SCAN+rVV10's quantum vibrations of the atoms that the zero-point terms cover, with those under 50 cm⁻¹ raised to that. The spread is that of the methods with dispersion. It isn't the whole error, since tunnelling, other paths, anharmonic motion and the other atoms' entropy are left out. None is given where a barrier is too low for the theory, or from a molecule that the method binds by under 3kT. They haven't been checked against measurements, and aren't rates of growth or etching.", "tables": [{"of": "From the gas over the saddle. It's for a free site and an ideal gas at 1 Torr, and holds while adsorbed molecules mostly desorb again. None is given where they would mostly fill the site. The products lie above this saddle, so the whole step can be far slower.", "rates": [{"celsius": 600, "log10_per_second": {"r²SCAN+rVV10": null, "rev-vdW-DF2": 4.8, "RPBE": 2.8}}]}, {"of": "From the path's start over the saddle. The molecule can desorb instead, so this doesn't rank gases by how readily they react. The products lie above this saddle, so the whole step can be far slower.", "rates": [{"celsius": 25, "log10_per_second": {"r²SCAN+rVV10": 11.3, "rev-vdW-DF2": 11.6, "RPBE": null}, "spread_in_decades": 0.3}, {"celsius": 250, "log10_per_second": {"r²SCAN+rVV10": 11.9, "rev-vdW-DF2": 12.1, "RPBE": null}, "spread_in_decades": 0.2}, {"celsius": 600, "log10_per_second": {"r²SCAN+rVV10": 12.2, "rev-vdW-DF2": 12.3, "RPBE": null}, "spread_in_decades": 0.1}]}, {"of": "Backwards from the path's end over the saddle. The molecule can desorb instead, so this doesn't rank gases by how readily they react.", "rates": [{"celsius": 25, "log10_per_second": {"r²SCAN+rVV10": 4.6, "rev-vdW-DF2": 5.7, "RPBE": 5.2}, "spread_in_decades": 1.1}, {"celsius": 250, "log10_per_second": {"r²SCAN+rVV10": 8.3, "rev-vdW-DF2": 8.9, "RPBE": 8.6}, "spread_in_decades": 0.6}, {"celsius": 600, "log10_per_second": {"r²SCAN+rVV10": 10.2, "rev-vdW-DF2": 10.6, "RPBE": 10.4}, "spread_in_decades": 0.4}]}]}, "states": {"about": "All of these are r²SCAN+rVV10's, unless a key names another method. An atom's number is its place in the cell, and a bonded neighbour is any atom within about 1.3 times the sum of the covalent radii, which at a saddle can be a mere contact. Energies count from the surface before the step, with any arriving gas far away. An imaginary wavenumber is from DFT's curvature along a direction that the optimiser's model gave, so its size is a lower limit. Stiff vibrations are the harmonic ones above 1300 cm⁻¹, of the atoms around the reacting bonds alone. Where a molecule has no bound empty level, its LUMO is a state of its box. A d band's centre is taken from 10 eV below the Fermi level to 5 eV above. The dipole is the whole cell's, and is positive where its positive end is on top.", "in_order": [{"state": "the surface before the step", "is": "a minimum", "lengths_Å": {"O65–Pt49": 2.08, "O65–Pt53": 2.08}, "stiff_vibrations_per_cm": [2949], "bonded_neighbours_Å": {"Pt49": "O65 2.08, 9 Pt at 2.72 to 2.90", "Pt52": "9 Pt at 2.69 to 2.81", "Pt53": "O65 2.08, 9 Pt at 2.72 to 2.90", "O65": "H70 1.01, Pt49 2.08, Pt53 2.08"}, "bader_charges_e": {"Pt49": 0.23, "Pt52": 0.02, "Pt53": 0.23, "O65": -0.95}, "work_function_eV": 6.14, "d_band_centres_from_the_fermi_level_eV": {"Pt49": -2.85, "Pt52": -2.63, "Pt53": -2.85}, "dipole_e_Å": -0.19}, {"state": "the arriving gas", "is": "a molecule of HF", "lengths_Å": {"F71–H72": 0.92}, "stiff_vibrations_per_cm": [4095], "bonded_neighbours_Å": {"F71": "H72 0.92", "H72": "F71 0.92"}, "bader_charges_e": {"F71": -0.72, "H72": 0.72}, "homo_lumo_gap_eV": {"r²SCAN+rVV10": 9.73}}, {"state": "the path's start", "is": "a minimum", "lengths_Å": {"Pt52–F71": 2.53, "O65–H72": 1.52, "F71–H72": 0.97, "O65–Pt49": 2.12, "O65–Pt53": 2.13}, "stiff_vibrations_per_cm": [2798, 3003], "bonded_neighbours_Å": {"Pt49": "O65 2.12, 9 Pt at 2.71 to 2.90", "Pt52": "9 Pt at 2.70 to 2.82", "Pt53": "O65 2.13, 9 Pt at 2.71 to 2.90", "O65": "H70 1.01, Pt49 2.12, Pt53 2.13", "F71": "H72 0.97", "H72": "F71 0.97"}, "bader_charges_e": {"Pt49": 0.2, "Pt52": 0.1, "Pt53": 0.2, "O65": -1.04, "F71": -0.75, "H72": 0.73, "sum over the atoms from the gas": -0.01}, "work_function_eV": 6.21, "dipole_e_Å": -0.23}, {"state": "the saddle", "is": "a saddle", "energy_eV": -0.42, "lengths_Å": {"Pt52–F71": 2.39, "O65–H72": 1.41, "F71–H72": 1.0, "O65–Pt49": 2.04, "O65–Pt53": 2.52}, "angles_deg": {"H72–F71–Pt52": 90, "F71–H72–O65": 160, "Pt49–O65–H72": 115, "Pt53–O65–H72": 100}, "imaginary_wavenumber_per_cm": 145, "stiff_vibrations_per_cm": [2433, 3144], "bonded_neighbours_Å": {"Pt49": "O65 2.04, 9 Pt at 2.72 to 2.89", "Pt52": "9 Pt at 2.71 to 2.80", "Pt53": "9 Pt at 2.72 to 2.82", "O65": "H70 0.99, Pt49 2.04", "F71": "H72 1.00", "H72": "F71 1.00"}, "bader_charges_e": {"Pt49": 0.26, "Pt52": 0.13, "Pt53": 0.09, "O65": -1.07, "F71": -0.73, "H72": 0.73}, "work_function_eV": 6.25, "dipole_e_Å": -0.25}, {"state": "the path's end", "is": "a minimum", "energy_eV": -0.97, "lengths_Å": {"Pt52–F71": 2.02, "O65–H72": 1.0, "F71–H72": 1.56, "O65–Pt49": 2.1, "O65–Pt53": 3.41}, "stiff_vibrations_per_cm": [1562, 3012, 3040], "bonded_neighbours_Å": {"Pt49": "O65 2.10, 9 Pt at 2.75 to 2.83", "Pt52": "F71 2.02, 9 Pt at 2.73 to 2.85", "Pt53": "9 Pt at 2.70 to 2.79", "O65": "H72 1.00, H70 1.00, Pt49 2.10", "F71": "Pt52 2.02", "H72": "O65 1.00"}, "bader_charges_e": {"Pt49": 0.23, "Pt52": 0.31, "Pt53": 0.01, "O65": -1.13, "F71": -0.63, "H72": 0.67}, "work_function_eV": 6.25, "dipole_e_Å": -0.26}, {"state": "the surface after the step", "is": "a minimum", "lengths_Å": {"Pt52–F71": 1.95}, "bonded_neighbours_Å": {"Pt49": "9 Pt at 2.71 to 2.78", "Pt52": "F71 1.95, 9 Pt at 2.71 to 2.85", "Pt53": "9 Pt at 2.71 to 2.78", "F71": "Pt52 1.95"}, "bader_charges_e": {"Pt49": 0.04, "Pt52": 0.36, "Pt53": 0.04, "F71": -0.55}, "work_function_eV": 6.69, "dipole_e_Å": -0.52}, {"state": "the leaving gas", "is": "a molecule of H₂O", "lengths_Å": {"O65–H72": 0.96}, "stiff_vibrations_per_cm": [1641, 3812, 3912], "bonded_neighbours_Å": {"O65": "H72 0.96, H70 0.96", "H72": "O65 0.96"}, "bader_charges_e": {"O65": -1.14, "H72": 0.57}, "homo_lumo_gap_eV": {"r²SCAN+rVV10": 7.22}}]}, "structures": {"about": "Positions in Å of the reacting groups and the atoms that hold them, with the vacuum along +z. The minima and saddles are r²SCAN+rVV10's. The slab is periodic in its plane, so two bonded atoms may be printed a cell apart.", "the path's start": "Pt49 0.00 6.48 12.86; Pt52 1.39 4.03 12.73; Pt53 2.78 6.48 12.86; O65 1.38 6.40 14.47; H70 1.38 7.34 14.84; F71 1.35 4.07 15.25; H72 1.37 5.04 15.16", "the saddle": "Pt49 0.01 6.46 12.88; Pt52 1.39 4.02 12.76; Pt53 2.77 6.42 12.80; O65 1.03 6.37 14.63; H70 1.14 7.30 14.96; F71 1.40 4.08 15.16; H72 1.24 5.07 15.13", "the path's end": "Pt49 0.01 6.39 12.85; Pt52 1.40 4.01 12.88; Pt53 2.77 6.38 12.74; O65 0.17 6.43 14.94; H70 0.69 7.27 15.10; F71 1.42 4.24 14.89; H72 0.72 5.62 15.14"}, "notes_on_the_results": {"doubts": ["The program warned of the electronic state or energy of the lowest product (unconfirmed nonmagnetic state).", "Another proposed path, which might be lower, came to nothing in DFT. A fragment took another site first.", "The program warned of the electronic state or energy of the surface before the step (unconfirmed nonmagnetic state).", "The program warned of the electronic state or energy of the path's start (unconfirmed nonmagnetic state).", "The program warned of the electronic state or energy of the saddle (unconfirmed nonmagnetic state).", "The program warned of the electronic state or energy of the path's end (unconfirmed nonmagnetic state).", "The program warned of the electronic state or energy of the surface after the step (unconfirmed nonmagnetic state)."]}, "run_times": ["search for the lowest product with the learned potential PET-MAD and D3(BJ), 2 runs (70 to 72 atoms): 160 to 168 s each on 16 vCPUs (Intel Xeon).", "r²SCAN+rVV10 relaxation, with the learned potential PET-MAD choosing the steps, 15 runs (68 to 72 atoms): 127 to 905 s each on 16 vCPUs (AMD EPYC, Intel Xeon, Intel Xeon 6975P-C).", "r²SCAN+rVV10 single point, with a search for lower electronic states, 18 runs (68 to 72 atoms): 1,458 to 4,851 s each on 16 vCPUs (AMD EPYC, Intel Xeon, Intel Xeon Platinum 8259CL).", "r²SCAN+rVV10 relaxation of a molecule in the DFT code, with the learned potential PET-MAD choosing the steps, 2 runs (2 to 3 atoms): 11 to 54 s each on 8 vCPUs (AMD EPYC, Intel Xeon).", "r²SCAN+rVV10 single point of a molecule in the DFT code, with a search for lower electronic states, 2 runs (2 to 3 atoms): 17 to 48 s each on 8 vCPUs (AMD EPYC, Intel Xeon).", "relaxations with the learned potential PET-MAD and D3(BJ), 2 runs (69 to 70 atoms): 94 to 200 s each on 8 vCPUs (AMD EPYC, Intel Xeon).", "search for the step's paths with the learned potential PET-MAD and D3(BJ) (72 atoms): 1,460 s on 16 vCPUs (Intel Xeon).", "starts for a second search with the learned potential PET-MAD and D3(BJ) (72 atoms): 377 s on 8 vCPUs (AMD EPYC).", "searches for saddles and their ends with a learned potential, and not DFT (72 atoms): 85 s on one shared H100.", "single points on a second search's paths with the learned potential PET-MAD and D3(BJ) (72 atoms): 75 s on 4 vCPUs (AMD EPYC).", "r²SCAN+rVV10 search for saddles and their ends in the DFT code, with the learned potential PET-MAD choosing the steps (72 atoms): 9,685 s on 16 vCPUs (Intel Xeon).", "first guesses at the step's saddles with the learned potential PET-MAD and D3(BJ) (72 atoms): 169 s on 16 vCPUs (Intel Xeon).", "relaxations with a learned potential, and not DFT (69 atoms): 11 s on one shared H100.", "checks of the proposed structures with the learned potential PET-MAD and D3(BJ) (72 atoms): 28 s on 8 vCPUs (Intel Xeon).", "rev-vdW-DF2 single point, with a search for lower electronic states, 2 runs (69 to 70 atoms): 546 to 758 s each on 16 vCPUs (Intel Xeon).", "RPBE single point, with a search for lower electronic states, 2 runs (69 to 70 atoms): 667 to 1,062 s each on 16 vCPUs (Intel Xeon).", "rev-vdW-DF2 single point of a molecule in the DFT code, with a search for lower electronic states, 2 runs (2 to 3 atoms): 9 to 17 s each on 8 vCPUs (AMD EPYC, Intel Xeon).", "RPBE single point of a molecule in the DFT code, with a search for lower electronic states, 2 runs (2 to 3 atoms): 6 to 10 s each on 8 vCPUs (AMD EPYC).", "rev-vdW-DF2 single points on 4 structures in the DFT code, with a search for lower electronic states (72 atoms): 3,988 s on 16 vCPUs (Intel Xeon).", "RPBE single points on 4 structures in the DFT code, with a search for lower electronic states (72 atoms): 4,055 s on 16 vCPUs (Intel Xeon).", "r²SCAN+rVV10 force constants by finite differences in the DFT code, 5 runs (69 to 72 atoms): 922 to 4,915 s each on 16 vCPUs (AMD EPYC 9755, Intel Xeon).", "r²SCAN+rVV10 force constants by finite differences in the DFT code, 2 runs (2 to 3 atoms): 25 to 53 s each on 8 vCPUs (AMD EPYC, Intel Xeon)."]}